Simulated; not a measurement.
{"formula": "Ba3OsO6", "space_group": "P-1", "property": "orbital make-up of the electronic states", "method": {"name": "r²SCAN, with Löwdin's projections of the states", "program": "our DFT code", "known_error": "In our tests on 61 crystals, our DFT code and VASP agreed within 0.05 eV on a centre and 1 point on a share nine times in ten, but another choice of orbitals often changes a share by 10 to 60% of itself, and typically moves a centre by 0.1 eV, or by 0.3 for an early metal's d and 0.7 for a metal's p."}, "notes": ["Our DFT code projects the states on free atoms' orbitals, made orthogonal by Löwdin's method, and our own script averages over energy, so counts and shares are approximate.", "A shell's centre is the mean energy of the middle 80% of its filled states, over all its element's atoms, and its marks are the means around their 10% and 90% points. Its count includes its share of the bonds, so a formally empty shell has one too.", "What a shell has below the lowest energy that is counted, as in the 2s bands of N, O and F, is left out, so its count can be short.", "Energies are from the Fermi level, and states are counted down to −12 eV, or −17 for Ba 5p. A shell may have gaps between its marks, so its centre is a mean and needn't be a level. Weight in a distant band can pull a mark far out, and the centre too.", "Densities of states are of both spins, and are converged to about 5%, except beside narrow peaks and in dips. Those at the Fermi level are averaged over about 0.1 eV, so beside a steep edge they take in its tail.", "The rest of the states lies in shells that aren't named, such as most elements' outer s, or in no orbital, as between the atoms. Most metals' empty p shells aren't projected on, so their neighbours' counts and shares take in part of that weight.", "The empty d shell of Ba is projected on for the shares, and not for the counts.", "The d shell of Ba is wide enough to take in part of the neighbours' states, so its weight at the Fermi level can be too high.", "These states are calculated without spin–orbit coupling, which would split Ba 5p and Os 5d.", "The remaining notes are on the crystal's structure and ground state.", "Without a U, r²SCAN can turn an insulating oxide or halide with moments into a metal.", "The magnetic orders were compared without spin–orbit coupling, which is strong on Os, and can change which is lowest.", "r²SCAN can give a metal moments that are too large, or that the real one lacks, and can choose the wrong order."], "structure": {"cell": {"a": 5.993, "b": 6.099, "c": 6.275, "alpha": 118.33, "beta": 90.52, "gamma": 119.06}, "sites": [["Ba", "1a", 0, 0, 0], ["Ba", "2i", 0.2459, 0.4902, 0.727], ["Os", "1f", 0.5, 0, 0.5], ["O", "2i", 0.2211, 0.0027, 0.3549], ["O", "2i", 0.2542, 0.5619, 0.3346], ["O", "2i", 0.3832, 0.0629, 0.7933]], "relaxed_in": "r²SCAN", "starting_structure": "a calculated one, made by putting other elements into a structure from the Materials Project or the Crystallography Open Database and relaxing it with the learned potential PET-OMat"}, "values": {"filled_shells": {"Ba 5p": {"electrons_per_atom": 5.8, "centre_eV": -12.19, "lower_mark_eV": -12.6, "upper_mark_eV": -10.8}, "Os 5d": {"electrons_per_atom": 5.0, "centre_eV": -5.17, "lower_mark_eV": -6.3, "upper_mark_eV": -0.2}, "O 2p": {"electrons_per_atom": 5.1, "centre_eV": -3.19, "lower_mark_eV": -5.9, "upper_mark_eV": -1.7}}, "states_at_the_fermi_level_per_eV_per_atom": null, "mean_states_per_eV_per_atom_in_ranges_from_the_fermi_level": {"−1.5 to 0 eV": 0.14, "−0.3 to 0 eV": 0.63, "0 to 0.3 eV": 0.11, "0 to 1.5 eV": 0.27}, "shares_at_the_fermi_level_percent": {"Os 5d": 45, "O 2p": 44, "Ba 5d": 7, "the rest": 3}, "states_at_the_fermi_level_per_eV_per_atom_of_its_element": null}, "ground_state": {"method": "r²SCAN", "program": "our DFT code", "energy_above_hull_meV_per_atom": 26, "magnetic_order": "antiferromagnetic"}, "notes_on_the_results": {"notes": ["No value is given for the states at the Fermi level, since the states vary too steeply with energy there for an average to describe them.", "Within 1.5 eV of the Fermi level the density of states, per eV and atom and averaged over about 0.1 eV, is highest (0.88) at +1.35 eV. It stays above half of that from +1.23 to +1.48 eV. Unaveraged, it is under 0.002, as in a gap or a very light band, from about −1.36 to −0.41 eV.", "The remaining notes are on the crystal's structure and ground state.", "The crystal's relaxation began in space group C2/m with 10 atoms in the primitive cell, and didn't keep that symmetry."]}, "run_times": {"this_property": ["Our DFT code, r²SCAN single point with density of states, 2 runs (20 atoms, 144 k-points, 968-point k-mesh for the density of states, spin-polarised): 17 to 20 min each on 16 vCPUs (Intel Xeon).", "Of these, the runs added for the analysis of the shells (methods run: r²SCAN) used 5.4 vCPU-hours.", "Of these, the runs added for the analysis of the Fermi level (methods run: r²SCAN) used 4.5 vCPU-hours.", "A calculation may also rest on runs that weren't added for it."]}}